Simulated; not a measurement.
{"formula": "AgBiZrS4", "space_group": "Imma", "property": "refractive index and optical absorption", "method": {"name": "r²SCAN by independent particles, moved to HSE06's gap, without excitons, local fields, phonons or spin–orbit coupling", "program": "dft", "known_error": "In our tests on 54 crystals with direct gaps over 1.2 eV, it missed the refractive index measured below the gap by 3% on average, while Abbe numbers were about a quarter too high, and absorption near the edge was often only half the measured."}, "notes": ["If p, d or f levels of Bi form a band edge, spin–orbit coupling mixes them, which can brighten a weak or forbidden transition, though not one that parity forbids, and can shrink the spread between polarisations.", "The onsets share the error of HSE06's gap. In our tests on nine compounds of Cu with an early transition metal, HSE06 was usually too wide, by 0.3 eV on average, and in two such oxides of Ag it was within 0.25.", "Coordinates of k are in the reciprocal axes of the conventional cell.", "The remaining notes are on the crystal's structure and ground state.", "r²SCAN puts Cu's and Ag's filled d levels too high, so such a compound's gap is typically 0.6 to 1.1 eV too narrow, and can close."], "caution": "Some of these results are doubtful; see the notes after them.", "values": {"refractive_index_at_long_wavelengths": 3.0, "electronic_permittivity": 9.0, "refractive_index_at_589_nm": 3.62, "refractive_index_at_589_nm_by_polarisation": {"along a": 3.6, "along b": 3.56, "along c": 3.71}, "birefringence_at_long_wavelengths": 0.106, "birefringence_at_589_nm": 0.146, "abbe_number": null, "onset_of_direct_absorption_at_1_per_μm_eV": 1.98, "onset_above_band_gap_eV": 0.61, "onset_of_direct_absorption_at_10_per_μm_eV": 2.41, "direct_absorption_at_589_nm_per_μm": 3.6, "efficiency_of_an_ideal_solar_cell_0.5_μm_thick_by_direct_absorption_percent": 16.7}, "structure": {"cell": {"a": 7.638, "b": 7.91, "c": 11.264}, "sites": [["Ag", "4e", 0, 0.25, 0.6313], ["Bi", "4a", 0, 0, 0], ["Zr", "4c", 0.25, 0.25, 0.25], ["S", "8h", 0, 0.0256, 0.2476], ["S", "8i", 0.2458, 0.25, 0.477]], "relaxed_in": "r²SCAN", "starting_structure": "a calculated one from the Alexandria database"}, "ground_state": {"method": "r²SCAN", "program": "dft", "energy_above_hull_meV_per_atom": 0, "magnetic_order": "none"}, "notes_on_the_results": {"notes": ["Every transition is moved up by 0.45 eV, which makes the least direct gap 1.49 eV, as in HSE06. The band gap in HSE06 is 1.36 eV, and without phonons nothing is absorbed between the two.", "The transition across r²SCAN's least direct gap, at the zone-boundary point k = (0, 0, 1), is weak: its Kane energy 2|p|²/m is 0.04 eV, as a mean over polarisations (0.00 along a, 0.00 along b and 0.13 along c). The first transition at that point whose mean Kane energy is 1 eV or more lies 0.77 eV higher.", "Direct absorption that is under 1 per μm, but can still matter in a thick piece, begins at the least direct gap of 1.49 eV.", "Some polarisation reaches 1 per μm at 1.96 eV, and at 2.08 eV all of them do, a spread of 0.13 eV. By axis, it is first reached at 2.08 eV along a, 1.96 eV along b and 1.99 eV along c.", "Up to 8 eV, the mean ε₂, smoothed, has peaks of 11 at 3.0 eV and 12 at 5.4 eV.", "Light of 589 nm lies above the direct gap, so the index there is the real part of a complex one, which we haven't tested and which can change fast with the wavelength. The mean index rises by 0.6675 from 656 to 486 nm, for an Abbe number of 3.9, which doesn't count, since the crystal absorbs at or near those wavelengths.", "Sunlight (AM1.5G) offers 34.2 mA/cm² above the band gap of 1.36 eV, of which a film 500 nm thick on a mirror, with no reflection at its front, absorbs 17.3 by direct transitions. With only the radiative loss of a perfect absorber with that gap, a film's efficiency would be 16.7%.", "Spin–orbit coupling, which is left out, narrows the least direct gap by 0.05 eV, and may move the onsets by as much."]}, "run_times": {"this_property": ["HSE06 single point with band energies (14 atoms, 48 k-points, bands at 1 k-point): 35 s on 16 vCPUs (AMD EPYC).", "r²SCAN single point with independent-particle optics, 2 runs (14 atoms, 48 k-points): 16 s (1 k-point for the optics, 31 empty bands) and 5.7 min (73 empty bands) on 4 vCPUs (AMD EPYC).", "Together these used 33 vCPU-minutes."]}}